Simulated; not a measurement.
{"formula": "Mo2Ni6Rh", "space_group": "C2/m", "property": "optical response and colour of a metal", "method": {"name": "r²SCAN", "program": "dft", "known_error": "In our tests on 21 metals, its reflectance near 633 nm missed the measured one by 4 percentage points in the median, but by 19 to 28 in copper, TiN and AuAl₂, and in an earlier test by 38 in VN."}, "notes": ["The spectrum is that of independent particles, without local fields or spin–orbit coupling. The free electrons' damping isn't calculated, but taken as 0.1 eV. The transitions between bands are smeared by 0.1 eV, and their lifetimes, which would smooth peaks and dips, are left out.", "A reflectance is a flat surface's at normal incidence, and the colour is that of its mirror reflection in daylight. They and ε are means over polarisations. The film is free-standing and has that mean ε, and the sunlight is AM1.5G. The sphere is far smaller than the wavelength, and a value for a range is a mean over photon energy.", "The lowest plasmon is taken as the first energy at which ε₁ rises through zero with an ε₂ under 2, or under 5 if that zero is sharp. The strongest peak of energy loss can lie far higher. Over 8 eV ε₁ often grazes zero, so the plasmon can be many eV wide, and another zero could have counted. Its energy hasn't been tested against measurement."], "structure": {"cell": {"a": 8.163, "b": 3.589, "c": 7.7, "beta": 109.19}, "sites": [["Mo", "4i", 0.3255, 0, 0.7673], ["Ni", "4i", 0.0027, 0, 0.3371], ["Ni", "4i", 0.3337, 0, 0.446], ["Ni", "4i", 0.334, 0, 0.1157], ["Rh", "2a", 0, 0, 0]], "relaxed_in": "r²SCAN", "starting_structure": "a calculated one from the Alexandria database"}, "values": {"unscreened_plasma_energy_of_free_electrons_eV": 3.39, "least_unscreened_plasma_energy_over_polarisations_eV": 2.96, "polarisation_of_plasmon_and_onset": "in the direction in which the crystal conducts best", "lowest_plasmon_eV": 23.38, "interband_onset_eV": null, "reflectance_percent": {"450 nm": 69, "550 nm": 69, "633 nm": 68, "650 nm": 68}, "permittivity_at_633_nm": {"ε1": 0.05, "ε2": 53}, "interband_ε2": {"0.5 eV": 79, "0.75 eV": 68, "1 eV": 52, "1.25 eV": 53, "1.5 eV": 58, "2 eV": 53, "3 eV": 23, "5 eV": 6.4}, "colour_CIELAB": {"L*": 87, "a*": 0, "b*": 0, "C*": 0}, "sunlight_absorbed_by_an_opaque_piece_percent": 32, "daylight_through_a_10_nm_film_percent": 8, "width_of_hyperbolic_range_eV": 0.0, "absorption_of_a_small_sphere_in_water_um2_per_um3": {"400 to 700 nm": 7.0, "700 to 1350 nm": 2.3}, "mean_interband_ε2_from_800_to_2500_nm": 60}, "ground_state": {"method": "r²SCAN", "program": "dft", "energy_above_hull_meV_per_atom": 29, "magnetic_order": "none"}, "notes_on_the_results": {"notes": ["The free electrons' plasma energy is 3.39 eV (3.8 at 8° from c, 3.4 along b and 3.0 nearly perpendicular to the bc plane). The plasmon is given for light polarised in the direction in which the crystal conducts best. That polarisation's ε₁ first rises through zero at 0.51 eV, but with an ε₂ of 72 that is too damped to count as a plasmon. The lowest zero that is sharp, or has little loss, is the plasmon at 23.38 eV.", "Up to 8 eV, the mean ε₂ of the transitions between bands has a local peak of 4.5 at 7.2 eV. For light polarised in the direction in which the crystal conducts best, the ε₂ of the transitions between bands is already over 1 at 0.3 eV, the lowest energy that is looked at, so no onset is given. A clear window, in which it stays under 1 just above the plasmon, is looked for only where the plasmon lies under 5 eV.", "At 633 nm, by axis, ε is −5.5 + 51i at 50° from a, −0.54 + 55i along b and 6.2 + 54i at 31° from c.", "The absorption of a small sphere of it in water has no strong, clear peak between 0.5 and 5 eV, but rises to 62 μm² per μm³ by 5 eV. The sphere's plasmon needs ε₁ near −3.5 and a small ε₂.", "From 0.3 eV, the lowest energy that is looked at, to 0.56 eV, ε₁ is negative for one polarisation and positive for another, and that is the widest of several such stretches. But to count as hyperbolic it has to be larger in size than ε₂ in both, and no such range is 0.05 eV wide. Within that stretch it comes nearest at 0.45 eV, where ε is −18 + 82i at 33° from c and 22 + 93i at 52° from a."]}, "run_times": {"this_property": ["r²SCAN single point with independent-particle optics (9 atoms, 576 k-points, 288-point k-mesh for the optics, 158 bands, k·p interpolation between the k-points): 3.9 min on 4 vCPUs (AMD EPYC)."]}}